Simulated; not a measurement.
{"formula": "CsAgPu2S4", "space_group": "Cmcm", "property": "band gap", "method": {"name": "HSE06, without phonons or spin–orbit coupling", "program": "dft", "known_error": "We have no test on such magnets, and in our tests on four magnetic dioxides of actinides HSE06 missed the measured gap by 0.3 eV on average."}, "notes": ["The least direct gap is taken within one spin.", "HSE06 with spin–orbit coupling isn't set up here for magnets.", "Spin–orbit coupling, which is left out, splits a partly filled f shell, and may change this gap markedly.", "Coordinates of k are in the reciprocal axes of the conventional cell.", "The remaining notes are on the crystal's structure and ground state.", "A partly filled 5f shell has several states in r²SCAN, and a calculation can end in one that is up to 0.1 eV per atom above the lowest, with another gap and another ranking of the magnetic orders.", "r²SCAN puts the filled 5f levels of plutonium too high and the empty ones too low, so the real gap may be much wider than r²SCAN's.", "The ground state's two gaps alone don't show whether spin–orbit coupling has inverted the bands.", "r²SCAN+rVV10 can choose the wrong magnetic order, or give one to a crystal that really has none."], "caution": "The crystal's structure or ground state is in some doubt; see the notes after the results.", "structure": {"cell": {"a": 4.152, "b": 14.231, "c": 14.22}, "sites": [["Cs", "4c", 0, 0.1137, 0.25], ["Ag", "4c", 0, 0.8348, 0.25], ["Pu", "8f", 0, 0.37, 0.0609], ["S", "4a", 0, 0, 0], ["S", "4c", 0, 0.4323, 0.25], ["S", "8f", 0, 0.2554, 0.599]], "relaxed_in": "r²SCAN+rVV10", "starting_structure": "a calculated one from the Alexandria database"}, "values": {"band_gap_eV": 1.24, "gap_type": "indirect", "valence_top_at": "Γ", "conduction_bottom_at": "zone-boundary point k = (0, 1, 0)", "least_direct_gap_eV": 1.56, "least_direct_gap_at": "Γ", "band_gap_with_spin_orbit_eV": null}, "ground_state": {"method": "r²SCAN+rVV10", "program": "dft", "energy_above_hull_meV_per_atom": 21, "band_gap_eV": 0.16, "band_gap_with_spin_orbit_eV": 0.11, "magnetic_order": "ferromagnetic", "kind_of_order_is_decided_in_this_method": false}, "notes_on_the_results": {"notes": ["Both edges belong to the majority spin.", "The remaining notes are on the crystal's structure and ground state.", "The ground state's moments on plutonium are the spins alone, without the orbital moments that spin–orbit coupling brings. The real moments on plutonium, and their order, may be quite different, or they may vanish.", "The magnetic order is undecided, since the lowest states are too close to rank with confidence.", "The gap depends on the order: in r²SCAN+rVV10 and on the same k-points, another state, with opposed spins and no net moment, has a gap that is 0.41 eV wider."]}, "run_times": {"this_property": ["HSE06 single point with band energies, 2 runs (16 atoms, 20 k-points, bands at 5 k-points, spin-polarised): 11 min each on 16 vCPUs (Intel Xeon).", "PBEsol+U single point, 2 runs (16 atoms, 12 k-points, spin-polarised): 29 to 61 s each on 4 vCPUs (Intel Xeon).", "PBEsol+U search for the lowest filling of the orbitals (16 atoms, 12 k-points, spin-polarised, light settings): 3.1 min on 4 vCPUs (Intel Xeon).", "Together these used 6.2 vCPU-hours."]}}